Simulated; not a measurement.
{"reaction": "[CrO₃(OH)]⁻ + HF ⇌ [CrO₃F]⁻ + H₂O", "what": "Exchange of hydroxide, oxide or water for HF, to give Cr(VI) with 1 × fluoride, at a net charge of −1", "ligand": {"name": "fluoride", "as_a_neutral_molecule": "HF", "SMILES_without_its_movable_protons,_and_with_its_donors_numbered": "[F-:1]"}, "about": "An equilibrium in water at 25 °C and infinite dilution, of the sort that decides what wet etches, cleans and polishes dissolve and keep in solution. A complex here has one central atom, and is given in its lowest form found, with whatever number of bound waters that has. Ions and ligands are crossed to fill series, so many of these species would really precipitate, polymerise or react further, or form too slowly to be seen, and none of that is considered.", "series": ["Exchange of hydroxide, oxide or water for HF, to give M(VI) with 1 × fluoride, at a net charge of −1", "Exchange of hydroxide, oxide or water for L, with a charge of 0, to give Cr(VI) with 1 × L, at a net charge of −1", "Exchange of hydroxide, oxide or water for HF, to give Cr(VI) with n × fluoride, at a net charge of −1", "Exchange of hydroxide, oxide or water for HF, to give Cr(VI) with 1 × fluoride, at a net charge of q"], "method": {"solvent": "There are two models of the water, both inside a continuum. The fuller one gives each solute 12 explicit outer waters, beyond any that are bound to its centre. The other has no outer waters. The continuum has no hydrogen bonds, and hydrates small or highly charged ions too weakly, so without outer waters a reaction that neutralises charge is often too favourable by many powers of ten.", "structures": "The learned potential OrbMol-v2, with a cheap continuum and corrections from DFT, searched the number of bound waters, the donors, the protons' places, the shape and the conformation. The lowest forms were then relaxed in B3LYP-D4 by PySCF, in C-PCM water with SMD's radii, with def2-SVP on H to F, def2-TZVP on heavier atoms (less the main groups' f functions), and diffuse functions on N, chalcogens and halogens. They were ranked by their free energy in ωB97M-V, the main method, less 8 kJ/mol for each bound water, which is our estimate of its gain from outer waters. The lowest was given outer waters, as were any close second and any likely form with one or two more bound waters, which may last only among outer ones. The lowest of those was then taken, by that method and the potential's vibrations, or by DFT's own where those were in doubt. It's used in every method. The model with no outer waters uses the form from which that cluster was begun, which needn't be its own lowest. Except under its clusters, a species is described below as it is with no outer waters.", "outer_waters": "The learned potential searched about 250 arrangements of the outer waters on that form, and B3LYP-D4 relaxed the whole of the likeliest cluster in which the solute keeps its protons and ligands. Its vibrations are from one-sided differences of DFT's forces, less the potential's estimate of their anharmonic error. A solute X has the chemical potential of X(H₂O)₁₂, less that of (H₂O)₁₂ at a twelfth of the liquid's concentration. One minimum so stands for the liquid's many arrangements. Bound waters may come off as it relaxes, which leaves more than 12 outer ones, and those further ones are subtracted at water's own chemical potential. The solute's conformation isn't searched again among the waters, so it may keep an inner hydrogen bond that they would really open. A free ligand, or an ion with only water's ligands, usually has the mean of two or three independent searches. Any CCSD(T) value with outer waters is ωB97M-V's, plus what CCSD(T) changes in the reaction without them, in which each proton is for this counted as H₃O⁺ less H₂O. There is none if a species has another form among the waters.", "free_energies": "All methods share the terms for nuclear motion: a rigid rotor with B3LYP-D4's unscaled harmonic vibrations, from differences of its forces, with Grimme's free-rotor entropy for modes under about 100 cm⁻¹. Small imaginary wavenumbers, which waters' nearly free turns often give, count as real. The terms include the spin's multiplicity and the symmetry number, which for a complex and its clusters is that of its donors on the nearest ideal polyhedron, halved if it's chiral and its ligand isn't. A linear complex has the whole molecule's, if that is larger. Other forms, conformers and orbital degeneracy aren't counted. Solutes are at 1 mol/L, and water is the pure liquid.", "stand_ins": "So it searched again, with a closed-shell element standing in for the centre, for the forms and outer waters of [CrO₃(OH)]⁻, and for the forms and outer waters of [CrO₃F]⁻. DFT relaxed both results with the real element, and the second was taken if it was clearly lower or a new form.", "energies": "Final energies are single points by PySCF, in the def2-TZVPD basis with density fitting, in SMD's continuum of water at 25 °C, with SMD18's radii for Br and I and at least 2 Å for each metal. Elements past Kr have def2's scalar-relativistic core potentials, and there is no other relativity, no spin–orbit coupling and no counterpoise correction. The second continuum is C-PCM, with 1.2 times the van der Waals radii (1.32 Å for H, and at least 2.4 Å for metals) and no surface tensions. The values in a vacuum are on the same structures. There most ions with two or more negative charges don't bind their last electrons, which only the basis holds in. CCSD(T) is a composite estimate of its basis limit in a vacuum, with ωB97M-V's solvation energy added: Hartree–Fock in quadruple zeta, MP2's correlation extrapolated from triple and quadruple zeta (both by PySCF), and Psi4's DLPNO-CCSD(T) less its local MP2 in triple zeta, with its normal cut-offs, but for a tight one on pairs and looser ones on triples. The bases are jun-cc-pV(n+d)Z for H, B to F and Al to Cl, cc-pwCVnZ for the d block, and aug-cc-pwCVnZ less its highest diffuse shell for the heavier p block, with core potentials from Cu on. The d block's outer cores and the heavier p block's d shells are correlated, and other cores are frozen. On 14 small reactions of ours, the local approximation was 0.014 eV (0.6% of their mean size) from canonical CCSD(T) on average, and at most 0.04 eV (3%), and bound every complex a little too weakly. ωB97M-V was repeated in def2-QZVPPD, as a check of the basis. Psi4 repeated ωB97M-V as a second code, with PCMSolver's IEF-PCM on the same spheres, in the median of five tilings. It began from PySCF's orbitals in a small basis, and took from PySCF SMD's surface tensions and any core potentials' integrals. The local approximation can err more for a metal's oxo ions than for other species. On seven such reactions it was within 0.04 eV of canonical CCSD(T) for four, and off by 1.0, 2.2 and 2.3 powers of ten for the rest, the last being for HMnO₄'s pKa with no outer waters, which it puts at −2.0 against the canonical −4.3 (about 50% off).", "water": "With outer waters, a water molecule's chemical potential is the step from (H₂O)₁₂ to (H₂O)₁₃, by the means of about 16 searches of each. Without them, it's that of one molecule in the continuum, at 55.34 mol/L.", "properties": "Charges, spins and Wiberg's bond orders are of ωB97M-V's orbitals in SMD, in intrinsic atomic orbitals that are built on the free atoms' Hartree–Fock orbitals. The frontier levels are that calculation's too, where the lowest empty one is often a diffuse state, and the dipole is about the centre of mass.", "tests": "Of 464 species that were searched again with twice the starts, 13 came out over 14 kJ/mol lower with outer waters, which is 2.5 powers of ten in a constant, and 13 as much higher. The largest fall was 25 kJ/mol. Of 925 searches of outer waters on ions that had several, 1 ended over 25 kJ/mol above their middle one, or the lower of two. Such a stray is left out, but wouldn't be noticed in a complex with a ligand, which nearly always has only one. In 189 reactions with no outer waters, ωB97M-V/def2-QZVPPD was 2.9 kJ/mol from the main method on average (4.2% of their free energies' mean size). In 189 reactions with no outer waters, ωB97M-V by Psi4 was 0.9 kJ/mol from the main method on average (1.3% of their free energies' mean size).", "runs": "The runs below include those on rival forms, whose warnings needn't apply to the forms that are used."}, "doubts": ["Some of these results are doubtful; see the notes after them."], "results": [{"model": "with 12 outer waters", "equation": "[CrO₃(OH)]⁻ + HF ⇌ [CrO₃F]⁻ + H₂O", "known_error": "We found too few measured constants of this sort to check it. As a rough guide, this is the check of our binding constants. Against 553 binding constants that were measured, or follow from measured constants, ωB97M-V's values with 12 outer waters were 2.5 powers of ten off on average (50% of their mean size), with a mean error of +1.8.", "scatter": "Independent searches of one solute's outer waters scatter by about 6 kJ/mol, which here is a standard deviation of about 1.3 in the value.", "log₁₀ K of exchange": {"ωB97M-V": 1.0, "PBE0-D3(BJ)": -0.5, "r²SCAN-D4": -1.3, "CCSD(T)": 0.9}, "agreement": "The 4 methods differ in sign, and span 2.3, or 230% of ωB97M-V's value. They share the structures and the model of the water, whose errors aren't in that spread."}, {"model": "with no outer waters", "equation": "[CrO₃(OH)]⁻ + HF ⇌ [CrO₃F]⁻ + H₂O", "known_error": "We found too few measured constants of this sort to check it. As a rough guide, this is the check of our binding constants. Against 553 binding constants that were measured, or follow from measured constants, ωB97M-V's values with no outer waters were 9.3 powers of ten off on average (185% of their mean size), with a mean error of +9.3.", "log₁₀ K of exchange": {"ωB97M-V": 5.5, "PBE0-D3(BJ)": 5.1, "r²SCAN-D4": 5.6, "LC-ωPBE-D3(BJ)": 6.0, "CCSD(T)": 5.4}, "agreement": "The 5 methods agree in sign, and span 0.9, or 16% of ωB97M-V's value. They share the structures and the model of the water, whose errors aren't in that spread.", "in_another_continuum": {"ωB97M-V in C-PCM": 5.9}, "repeats": {"ωB97M-V": 5.48, "ωB97M-V/def2-QZVPPD": 5.68, "ωB97M-V by Psi4": 5.45}}], "free_energy's_parts_kJ_per_mol": {"ωB97M-V energy in a vacuum": -61.0, "ωB97M-V SMD solvation": 18.5, "B3LYP-D4 nuclear motion, with spin and symmetry": 11.2, "total with no outer waters": -31.3, "ωB97M-V change to the model with outer waters": 25.6, "total with 12 outer waters": -5.7}, "species": [{"species": "[CrO₃(OH)]⁻", "spin": "singlet", "coordination_number": 4, "shape": "tetrahedral", "bonds_to_the_centre": [{"donor": "O", "B3LYP-D4_lengths_Å": [1.602, 1.605, 1.606], "ωB97M-V_bond_orders": [1.57, 1.55, 1.55]}, {"donor": "OH", "B3LYP-D4_lengths_Å": [1.797], "ωB97M-V_bond_orders": [0.69]}], "ωB97M-V_charges_e": {"Cr": 1.43, "OH": -0.44, "O, on average": -0.67}, "most_positive_proton": {"on": "O", "ωB97M-V_charge_e": 0.409, "B3LYP-D4_bond_length_Å": 0.973}, "ωB97M-V_levels_eV": {"highest filled": -10.378, "lowest empty": -0.309}, "ωB97M-V_dipole_D": 3.33, "ωB97M-V_SMD_solvation_energy_kJ_per_mol": -266.2, "CCSD_T1_diagnostic": 0.0373, "B3LYP-D4_zero_point_energy_kJ_per_mol": 59.5, "symmetry_number": 3, "searched": {"relaxations by the learned potential": 528, "constitutions ranked by DFT": 10, "forms that DFT began to relax": 8}, "its_clusters_with_outer_waters": [{"hydrogen_bonds_given_to_the_outer_waters": 1, "hydrogen_bonds_taken_from_them": 5, "ωB97M-V_charge_on_them_e": -0.12, "B3LYP-D4_bonds_to_the_centre_Å": {"O": [1.605, 1.609, 1.614], "OH": [1.759]}, "ωB97M-V_chemical_potential_less_that_with_no_outer_waters_kJ_per_mol": 19.0}, {"hydrogen_bonds_given_to_the_outer_waters": 1, "hydrogen_bonds_taken_from_them": 6, "ωB97M-V_charge_on_them_e": -0.14, "B3LYP-D4_bonds_to_the_centre_Å": {"O": [1.603, 1.604, 1.626], "OH": [1.753]}, "ωB97M-V_chemical_potential_less_that_with_no_outer_waters_kJ_per_mol": 18.9}, {"hydrogen_bonds_given_to_the_outer_waters": 1, "hydrogen_bonds_taken_from_them": 7, "ωB97M-V_charge_on_them_e": -0.16, "B3LYP-D4_bonds_to_the_centre_Å": {"O": [1.608, 1.614, 1.617], "OH": [1.74]}, "ωB97M-V_chemical_potential_less_that_with_no_outer_waters_kJ_per_mol": 16.0}]}, {"species": "HF", "spin": "singlet", "most_positive_proton": {"on": "F", "ωB97M-V_charge_e": 0.511, "B3LYP-D4_bond_length_Å": 0.936}, "ωB97M-V_most_negative_donor's_charge_e": -0.51, "ωB97M-V_levels_eV": {"highest filled": -14.327, "lowest empty": 2.126}, "ωB97M-V_dipole_D": 2.17, "ωB97M-V_SMD_solvation_energy_kJ_per_mol": -17.9, "CCSD_T1_diagnostic": 0.01, "B3LYP-D4_zero_point_energy_kJ_per_mol": 23.4, "symmetry_number": 1, "searched": {"relaxations by the learned potential": 88, "constitutions ranked by DFT": 1, "forms that DFT began to relax": 1}, "its_clusters_with_outer_waters": [{"hydrogen_bonds_given_to_the_outer_waters": 1, "hydrogen_bonds_taken_from_them": 2, "ωB97M-V_charge_on_them_e": 0.17, "ωB97M-V_chemical_potential_less_that_with_no_outer_waters_kJ_per_mol": -12.1}, {"hydrogen_bonds_given_to_the_outer_waters": 1, "hydrogen_bonds_taken_from_them": 1, "ωB97M-V_charge_on_them_e": 0.16, "ωB97M-V_chemical_potential_less_that_with_no_outer_waters_kJ_per_mol": -9.1}, {"hydrogen_bonds_given_to_the_outer_waters": 1, "hydrogen_bonds_taken_from_them": 2, "ωB97M-V_charge_on_them_e": 0.17, "ωB97M-V_chemical_potential_less_that_with_no_outer_waters_kJ_per_mol": -8.6}]}, {"species": "[CrO₃F]⁻", "spin": "singlet", "coordination_number": 4, "shape": "tetrahedral", "bonds_to_the_centre": [{"donor": "F", "B3LYP-D4_lengths_Å": [1.778], "ωB97M-V_bond_orders": [0.55]}, {"donor": "O", "B3LYP-D4_lengths_Å": [1.597, 1.597, 1.597], "ωB97M-V_bond_orders": [1.59, 1.59, 1.59]}], "ωB97M-V_charges_e": {"Cr": 1.47, "F": -0.57, "O, on average": -0.63}, "ωB97M-V_levels_eV": {"highest filled": -10.592, "lowest empty": -0.467}, "ωB97M-V_dipole_D": 0.88, "ωB97M-V_SMD_solvation_energy_kJ_per_mol": -234.8, "CCSD_T1_diagnostic": 0.0375, "B3LYP-D4_zero_point_energy_kJ_per_mol": 31.2, "symmetry_number": 3, "searched": {"relaxations by the learned potential": 264, "constitutions ranked by DFT": 6, "forms that DFT began to relax": 11}, "B3LYP-D4_harmonic_wavenumbers_cm⁻¹": "262 263 344 383 384 635 980 981 991", "B3LYP-D4_atoms_Å": "Cr 0.000 0.000 0.000; F 0.557 0.941 -1.402; O -0.924 0.942 0.900; O 1.281 -0.482 0.823; O -0.830 -1.256 -0.533", "its_clusters_with_outer_waters": [{"hydrogen_bonds_given_to_the_outer_waters": 0, "hydrogen_bonds_taken_from_them": 6, "ωB97M-V_charge_on_them_e": -0.2, "B3LYP-D4_bonds_to_the_centre_Å": {"F": [1.777], "O": [1.59, 1.598, 1.602]}, "ωB97M-V_chemical_potential_less_that_with_no_outer_waters_kJ_per_mol": 24.6}], "the_first_cluster's_B3LYP-D4_atoms_Å": "Cr 0.000 0.000 0.000; F -0.814 0.056 -1.578; O -0.560 1.184 0.915; O 1.565 0.174 -0.224; O -0.307 -1.417 0.681; O -0.310 2.950 4.657; H -1.165 3.355 4.381; H 0.346 3.255 3.985; O -3.125 2.053 1.828; H -2.237 1.783 1.520; H -3.492 1.240 2.267; O -2.779 3.902 3.816; H -2.928 3.272 3.067; H -2.748 4.780 3.406; O 2.058 -0.515 3.710; H 1.113 -0.238 3.794; H 2.031 -1.315 3.138; O -0.562 0.366 3.800; H -0.495 1.289 4.158; H -0.705 0.500 2.848; O -4.074 -0.239 2.934; H -3.779 -0.865 2.221; H -5.042 -0.288 2.927; O -3.173 -1.828 0.922; H -2.199 -1.786 0.966; H -3.392 -1.324 0.098; O -4.527 2.104 -0.527; H -4.066 2.145 0.349; H -5.473 2.130 -0.316; O 2.901 1.452 2.010; H 2.637 0.740 2.650; H 2.554 1.133 1.156; O 1.503 3.683 2.703; H 2.160 4.331 2.999; H 2.030 2.880 2.448; O -3.650 -0.371 -1.370; H -2.722 -0.201 -1.612; H -4.000 0.513 -1.097; O 1.893 -2.677 1.930; H 1.598 -3.498 2.353; H 1.110 -2.355 1.440"}], "notes_on_the_results": {"doubts": ["[CrO₃(OH)]⁻: CCSD's T1 diagnostic is large, at 0.037, so CCSD(T) is less sure than usual.", "[CrO₃F]⁻: CCSD's T1 diagnostic is large, at 0.038, so CCSD(T) is less sure than usual."]}, "run_times": ["a search by a learned potential (OrbMol-v2, with a cheap continuum), with single points by B3LYP-D4 in C-PCM water in PySCF, 3 runs (2 to 9 atoms): 18 to 58 s each on 8 vCPUs (AMD EPYC).", "relaxation of the likeliest forms by B3LYP-D4 in C-PCM water, in PySCF, 7 runs (2 to 9 atoms): 16 to 113 s each on 4 vCPUs (AMD EPYC).", "a search by a learned potential (OrbMol-v2, with a cheap continuum), with single points and forces by B3LYP-D4 in C-PCM water in PySCF, 2 runs (8 to 9 atoms): 64 to 79 s each on 8 vCPUs (AMD EPYC, Intel Xeon).", "a search by a learned potential (OrbMol-v2, with a cheap continuum and a closed-shell stand-in for the centre), with single points by B3LYP-D4 in C-PCM water in PySCF (9 atoms): 41 s on 8 vCPUs (AMD EPYC).", "a search by a learned potential (OrbMol-v2, with a cheap continuum and a closed-shell stand-in for the centre), with single points and forces by B3LYP-D4 in C-PCM water in PySCF, 2 runs (8 to 9 atoms): 58 to 84 s each on 8 vCPUs (AMD EPYC).", "vibrations by B3LYP-D4 in C-PCM water, in PySCF, 4 runs (2 to 6 atoms): 5 to 71 s each on 4 vCPUs (AMD EPYC, Intel Xeon).", "def2-TZVPD single points in PySCF, in four functionals in SMD water, and in ωB97M-V also in C-PCM and a vacuum, 6 runs (2 to 6 atoms): 9 to 158 s each on 4 vCPUs (AMD EPYC, Intel Xeon).", "a search for forms with more bound waters by a learned potential (OrbMol-v2, with a cheap continuum), with single points by B3LYP-D4 in C-PCM water in PySCF, 2 runs (8 to 9 atoms): 20 to 21 s each on 8 vCPUs (AMD EPYC, Intel Xeon).", "a search of outer waters by a learned potential (OrbMol-v2, with a cheap continuum), 7 runs (38 to 42 atoms): 352 to 795 s each on 32 vCPUs (AMD EPYC, Intel Xeon).", "relaxation with outer waters by B3LYP-D4 in C-PCM water, in PySCF, 11 runs (38 to 42 atoms): 313 to 1,520 s each on 16 vCPUs (AMD EPYC, Intel Xeon).", "a search of outer waters by a learned potential (OrbMol-v2, with a cheap continuum), with a closed-shell stand-in for the centre, 4 runs (41 to 42 atoms): 475 to 903 s each on 32 vCPUs (AMD EPYC, Intel Xeon).", "vibrations with outer waters by B3LYP-D4 in C-PCM water, in PySCF, 7 runs (38 to 42 atoms): 856 to 2,198 s each on 32 vCPUs (AMD EPYC).", "def2-TZVPD single points in PySCF, in three functionals in SMD water, 4 runs (41 to 42 atoms): 854 to 1,431 s each on 16 vCPUs (AMD EPYC, Intel Xeon).", "def2-TZVPD single points in PySCF, in three functionals in SMD water, 3 runs (38 atoms): 551 to 857 s each on 8 vCPUs (AMD EPYC, Intel Xeon).", "ωB97M-V/def2-QZVPPD single point in SMD water, in PySCF, 4 runs (2 to 6 atoms): 7 to 69 s each on 4 vCPUs (AMD EPYC)."]}